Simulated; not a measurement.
{"defect": "N in place of O", "place": "5.8 Å into the amorphous SiO₂ from interface 1, the Ga face, (0001), of GaN under SiO₂", "stack": "SiO₂ on the polar faces of GaN", "series": ["N on the O site of amorphous SiO₂ in a stack of SiO₂ on the polar faces of GaN, by its depth at interface 1, the Ga face, (0001), of GaN under SiO₂"], "model": "The clean cell has 266 atoms and is 11.5 × 11.5 Å in the plane. It repeats 12 Å of GaN and 13 Å of amorphous SiO₂, with no vacuum. In the plane the GaN has r²SCAN's lattice constant (a = 3.184 Å). The film is one small, fully bonded network of about 2.3 g/cm³, which stands in for the glass. Interface 1 has 12 Ga–O bonds to the film. Interface 2 has seven N–Si and four N–Ga bonds to the film, with four Ga atoms in the film beside it. Both faces' bonding was chosen by counting electrons, to fill every bond and to offset the crystal's polarisation. The cell has one threefold Ga atom and three threefold O atoms. The cell is one of 48 networks that were annealed by switching bonds under a model of springs, with six H atoms on chosen sorts of site. The learned potential PET-MAD relaxed the lowest, and r²SCAN chose among eight for a low energy, a clean gap, a small field in the channel and a usual density. The cell was aged until 47 anneals and pushes with PET-MAD proposed nothing that r²SCAN put 0.01 eV lower. r²SCAN then relaxed its atoms and its period. A real interface has many local structures, and this is only one.", "method": "Plane-wave PAW DFT in our DFT code, with waves that fade out about a cutoff of 510 eV and end at 561, the one k-point (¼, ¼, ¼) and 0.01 eV of Gaussian smearing. The meta-GGA r²SCAN and the screened hybrid HSE06 each relaxed all the atoms, at a fixed lattice. The learned potential PET-MAD, which knows no charge, relaxed 48 starts near this site and proposed 10 forms. Rough neutral single points, and then the relaxed states' orbitals, suggested which charges could be stable with the Fermi level between about -1.1 and 4.8 eV on HSE06's scale below. No charge past ±4 was tried, nor past ±2 in a cell that differs from the clean one only by an O atom or an added H. This case is an exception, as its search went on to +5. r²SCAN relaxed the likeliest forms, and some that were built by rule, with the charge +5, +4, +3, +2, +1, 0 or −1. In each charge that it held, it also relaxed any new form among the lowest two that another learned potential found from those forms and 32 or more distortions. That search had two rounds, whose starts and forms are counted together, repeats included. The second had more and other distortions, and handed up to twice as many forms to r²SCAN. There were also starts with the guest bonded to nearby O atoms, as nitrite, sulfite or selenite, and with any H of its own as a proton beside it. In the end, in the model of the images, one Gaussian and its dipole were replaced, unless that gave a lower energy, by three Gaussian charges of either sign, at the defect's centre and 4 Å above and below it, which add up to its own and are fitted to the far atoms' potential. The forms were then ranked again. HSE06 relaxed the lowest of them and further starts, with the charge +5, +3, +2, +1, 0 or −1. Each charge's lowest state was then solved again, in every functional, with a free spin and a search for lower electronic states. A charge counts only if it stays at the defect. Its periodic images are removed by this study's own solution of Komsa and Pasquarello's model, with a Gaussian charge and a fitted dipole between layers of calculated permittivity, lined up at the far atoms. As a check, HSE06 relaxed each state again in a cell of twice the area, without that search. A layer's band edges are calculated apart, in the same functional on a k-mesh, and lined up by the potential at its inner atoms. They are the bulk material's, and lack a thin layer's confinement, though a monolayer's are those of the lone sheet. A crystal's have r²SCAN's shift from spin–orbit coupling, which nothing else has, and a glass's lie in the tails of its bands. No energy has vibrations or temperature.", "known_errors": "Against 10 measured levels of dangling bonds at Si and SiC under SiO₂, HSE06 was 0.58 eV off on average (28% of the gap). That failed our check, as it did no better between like cases than predicting no change. On Si its +1/0 levels were on average 0.31 eV too low (28%), and its 0/−1 levels 0.13 eV too high (12%). On SiC those of a C adatom over a second-layer C, which may not be the measured centre, were 2.01 eV too high (62%). On the hollow site, which was tried afterwards, its +1/0 level was 0.43 eV too low (13%), and its 0/−1 level 0.92 eV too high (28%). Against 46 measured levels of main-group defects in bulk crystals, placed in the middle of such stacks' channels, HSE06 gave a value for 43, and was 0.13 eV off on average (7% of the gap). That missed our marks, but beat predicting no change between like cases. Against 24 measured levels of transition metals placed likewise, HSE06 was 0.18 eV off on average (13% of the gap). That passed our check. Against 9 measured levels in insulators, which are less surely assigned, HSE06 gave a value for 7, and was 0.54 eV off on average (8% of the insulator's calculated gap), mostly too low. That missed our marks, but beat predicting no change between like cases. Against 36 measured valence offsets at insulators, HSE06 was 0.73 eV off on average (36% of their size), mostly too low. That missed our marks, but beat predicting no change between like cases. HSE06's isotropic hyperfine couplings were a median of 22% from 9 measured ones. That missed our marks, but beat predicting no change between like cases. This stack's HSE06 barrier for holes from GaN into amorphous SiO₂, at its (0001) face, is 1.16 eV (53%) under the median of 4 laboratories' measurements, which span 1.4 eV. This stack's HSE06 barrier for holes from GaN into amorphous SiO₂, at its (000-1) face, is 1.60 eV (60%) under the median of 2 laboratories' measurements, which span 1.1 eV. This stack's HSE06 barrier for electrons from GaN into amorphous SiO₂, at its (0001) face, is 0.31 eV (11%) over one laboratory's measurement. This stack's HSE06 barrier for electrons from GaN into amorphous SiO₂, at its (000-1) face, is 1.10 eV (52%) over one laboratory's measurement. A 4×4 k-mesh moved r²SCAN's formation energies of seven defects by up to 0.03 eV (about 1%) in a stack on Si that is 12 Å wide, and a Si vacancy's by 0.18 eV (about 5%) in one of 11 Å. The search for forms had one round unless the method says two, and it can miss a lower one, above all in a glass. After one round, a harder search put some charge over 0.1 eV lower in r²SCAN in 18 of 70 random defects, by 0.55 eV on average (19% of those formation energies) and up to 1.3. After two, a third round did so in 8 of 50 others, by 0.47 eV on average (23% of those formation energies) and up to 1.0. A state with fewer than two unpaired electrons had our DFT code's light search for lower electronic states, and its standard one lowered none of 180 such states. In 139 defects, VASP's r²SCAN levels on the same structures differed by 0.02 eV on average (0.8% of the first layer's HSE06 gap).", "notes": ["The starts as nitrite, in charge +5, lay too high to count or didn't keep that charge at the defect, in HSE06 too.", "The defect may have further levels in its own layer's wider gap, since a charge whose orbital lies in the bands of GaN can't be kept on it here."], "conventions": "Edges, levels and orbitals count from each functional's own valence edge of GaN, where that layer comes nearest to the defect. A formation energy has the Fermi level there, and exchanges atoms with N₂ molecules and O₂ molecules. Atoms keep their numbers in the clean stack. The near atoms' places count from the defect's centre, with z across the layers. Each is at its periodic image nearest that, so a bond may cross the cell's edge. An IAO charge is an atom's charge in our DFT code's intrinsic atomic orbitals. A distortion includes any shift of whole layers against each other, which so small a cell can exaggerate.", "the_site_in_the_clean_stack_in_HSE06": {"atoms": [{"atom": "O218", "bonds_angstrom": ["Si 1.623", "Si 1.630"], "bond_angles_degrees": [149.6], "iao_charge": -0.92}]}, "band_edges_eV": {"HSE06": {"GaN": {"valence": 0.0, "conduction": 3.21}, "amorphous SiO₂": {"valence": -1.07, "conduction": 6.41}}, "HISS": {"GaN": {"valence": 0.0, "conduction": 4.06}, "amorphous SiO₂": {"valence": -1.32, "conduction": 7.22}}, "TASK": {"GaN": {"valence": 0.0, "conduction": 3.11}, "amorphous SiO₂": {"valence": -0.94, "conduction": 7.56}}, "r²SCAN": {"GaN": {"valence": 0.0, "conduction": 2.36}, "amorphous SiO₂": {"valence": -0.77, "conduction": 5.59}}, "G₀W₀ from HSE06, in the bulk crystal, on HSE06's scale, with no like correction to the defect's levels": {"known_error": "G₀W₀'s edges aren't shown to be better than the hybrids'. It has no vertex terms or vibrations, its gap of Si is 1.41 eV, or 26% over the 1.12 measured at room temperature, and a start from r²SCAN made seven crystals' gaps 6 to 15% narrower.", "GaN": {"valence": -0.8, "conduction": 3.11}}}, "lowest held charges as the Fermi level rises through the gap of GaN": {"HSE06": ["+2", "+1", "0", "−1"], "HISS": ["+2", "+1", "0", "−1"], "TASK": ["+1", "0", "−1"], "r²SCAN": ["0", "−1"]}, "charge_transition_levels": [{"charges": "+2/+1", "eV": {"HSE06": 0.34, "HISS": 0.51, "TASK": -0.7, "r²SCAN": -0.39}, "against GaN": {"in the gap": ["HSE06", "HISS"], "under the valence edge": ["TASK", "r²SCAN"]}, "in_HSE06": {"both_charges_can_be_the_lowest": true, "mass_weighted_distortion_angstrom_root_u": 11.8, "note": "The two charges differ in their bonds, so the distortion and any relaxation energy include that rebonding, which may have a barrier.", "from the edges of GaN, eV": {"over_valence": 0.34, "under_conduction": 2.87}, "from the edges of amorphous SiO₂, eV": {"over_valence": 1.4, "under_conduction": 6.07}, "at the fixed atoms of charge +2": {"vertical_level_eV": 2.54, "relaxation_energy_eV": 2.2}, "eV in a cell of twice the area": 0.38}}, {"charges": "+1/0", "eV": {"HSE06": 0.38, "HISS": 0.79, "TASK": 0.06, "r²SCAN": -0.12}, "against GaN": {"in the gap": ["HSE06", "HISS", "TASK"], "under the valence edge": ["r²SCAN"]}, "in_HSE06": {"both_charges_can_be_the_lowest": true, "mass_weighted_distortion_angstrom_root_u": 2.1, "from the edges of GaN, eV": {"over_valence": 0.38, "under_conduction": 2.83}, "from the edges of amorphous SiO₂, eV": {"over_valence": 1.45, "under_conduction": 6.03}, "at the fixed atoms of charge +1": {"vertical_level_eV": 1.85, "relaxation_energy_eV": 1.47}, "eV in a cell of twice the area": 0.38}}, {"charges": "0/−1", "eV": {"HSE06": 2.68, "HISS": 3.21, "TASK": 2.17, "r²SCAN": 2.13}, "against GaN": {"in the gap": ["HSE06", "HISS", "TASK", "r²SCAN"]}, "in_HSE06": {"both_charges_can_be_the_lowest": true, "mass_weighted_distortion_angstrom_root_u": 2.5, "from the edges of GaN, eV": {"over_valence": 2.68, "under_conduction": 0.53}, "from the edges of amorphous SiO₂, eV": {"over_valence": 3.75, "under_conduction": 3.73}, "at the fixed atoms of charge 0": {"vertical_level_eV": 3.9, "relaxation_energy_eV": 1.22}, "at the fixed atoms of charge −1": {"vertical_level_eV": 1.41, "relaxation_energy_eV": 1.27}, "eV in a cell of twice the area": 2.67}}], "U = E(q+1) + E(q−1) − 2E(q), in eV, by q": {"+1": {"HSE06": 0.04, "HISS": 0.28, "TASK": 0.76, "r²SCAN": 0.26}, "0": {"HSE06": 2.3, "HISS": 2.41, "TASK": 2.12, "r²SCAN": 2.25}}, "charge_states": [{"charge": "+2", "formation_energy_eV": {"HSE06": 4.5, "HISS": 4.01, "r²SCAN": 5.65}, "in_HSE06": {"net_spin_moment_mu_B": 1, "atoms": [{"atom": "N267", "bonds_angstrom": {"O210": 1.384, "Si199": 1.745, "Si203": 1.857}, "bond_angles_degrees": [63.9, 114.3, 172.1], "iao_charge": -0.36}, {"atom": "O210", "bonds_angstrom": {"N267": 1.384, "Si199": 1.684}, "bond_angles_degrees": [68.5], "iao_charge": -0.4, "iao_charge_in_the_clean_stack": -0.92}, {"atom": "Si183", "bonds_angstrom": {"O212": 1.609, "O236": 1.616, "O249": 1.618, "O158": 1.722}, "bond_angles_degrees": [101.7, 105.0, 106.1, 106.8, 112.2, 124.9], "iao_charge": 1.83, "iao_charge_in_the_clean_stack": 1.84}], "new_bonds_angstrom": {"O158–Si183": 1.72, "Si199–N267": 1.75, "Si203–N267": 1.86, "O210–N267": 1.38}, "broken_bonds_angstrom": {"Si183–O210": 3.32}, "largest_move_of_a_host_atom_angstrom": {"within 5 Å": 1.25, "beyond": 0.44}, "hirshfeld_spins": {"N267": 0.58, "O210": 0.32}, "hyperfine_couplings_MHz": [{"atom": "O210", "isotope": "O-17", "isotropic": -33.4, "principal_values": [-157.2, 26.4, 30.6]}, {"atom": "N267", "isotope": "N-14", "isotropic": 33.4, "principal_values": [-3.5, -2.2, 105.7]}, {"atom": "Si199", "isotope": "Si-29", "isotropic": 28.2, "principal_values": [24.6, 28.7, 31.1]}, {"atom": "Si203", "isotope": "Si-29", "isotropic": 19.3, "principal_values": [18.1, 19.4, 20.3]}], "localised_orbitals": [{"eV": 1.38, "spin": "down", "filling": 0.0, "share_on_the_near_atoms": 0.99, "largest_shares": {"N267": 0.57, "O210": 0.31}}], "included_correction_for_periodic_images_eV": 0.98, "near_atoms_angstrom": {"N267": [0.29, 0.1, 0.26], "O210": [1.12, 0.21, 1.36], "Si203": [0.2, 1.64, -0.78], "Si199": [0.23, -1.22, 1.39], "O235": [-1.27, 1.79, -1.41], "O221": [-2.28, 1.13, 0.77], "O223": [1.24, 1.41, -1.92], "O224": [0.65, 2.72, 0.32], "O237": [-0.92, -1.32, 2.44], "O258": [1.02, -2.54, 1.12], "O239": [-2.79, -1.59, -0.27], "Si207": [-2.75, 1.56, -0.74], "Si187": [-2.25, 1.98, 2.15], "Si193": [0.55, 3.29, 1.85], "Si188": [-2.33, -0.82, 3.13], "O212": [1.68, 2.72, 2.86], "O236": [3.95, 2.06, 1.87], "Si183": [3.11, 2.08, 3.25], "O249": [2.8, 0.78, 4.16], "O158": [4.05, 3.14, 4.22]}}, "change of HSE06's formation energy in a cell of twice the area, eV": -0.04}, {"charge": "+1", "formation_energy_eV": {"HSE06": 4.83, "HISS": 4.52, "r²SCAN": 5.26}, "in_HSE06": {"net_spin_moment_mu_B": 2, "atoms": [{"atom": "N267", "bonds_angstrom": {"Si199": 1.839, "Si203": 1.851}, "bond_angles_degrees": [154.7], "iao_charge": -0.32}], "new_bonds_angstrom": {"Si199–N267": 1.84, "Si203–N267": 1.85}, "largest_move_of_a_host_atom_angstrom": {"within 5 Å": 0.29, "beyond": 0.07}, "hirshfeld_spins": {"N267": 1.58}, "hyperfine_couplings_MHz": [{"atom": "N267", "isotope": "N-14", "isotropic": 29.7, "principal_values": [-14.3, 50.9, 52.4]}, {"atom": "Si199", "isotope": "Si-29", "isotropic": 24.6, "principal_values": [23.6, 24.8, 25.3]}, {"atom": "Si203", "isotope": "Si-29", "isotropic": 21.7, "principal_values": [21.2, 21.8, 22.2]}, {"atom": "O210", "isotope": "O-17", "isotropic": -7.4, "principal_values": [-20.5, -2.0, 0.2]}], "localised_orbitals": [{"eV": 0.9, "spin": "down", "filling": 0.0, "share_on_the_near_atoms": 0.99, "largest_shares": {"N267": 0.77}}, {"eV": 1.15, "spin": "down", "filling": 0.0, "share_on_the_near_atoms": 0.98, "largest_shares": {"N267": 0.77}}], "included_correction_for_periodic_images_eV": 0.23, "near_atoms_angstrom": {"N267": [0.02, 0.11, 0.11], "Si199": [0.54, -0.97, 1.51], "Si203": [-0.05, 1.69, -0.84], "O210": [1.77, -0.07, 1.95], "O223": [1.06, 1.5, -1.93], "O221": [-2.4, 1.14, 0.72], "O258": [1.0, -2.39, 0.99], "O237": [-0.74, -1.07, 2.46], "O224": [0.34, 2.75, 0.3], "O235": [-1.51, 1.84, -1.49], "O239": [-2.81, -1.66, -0.34], "Si207": [-2.95, 1.55, -0.78], "Si193": [0.27, 3.25, 1.87], "O212": [1.22, 2.32, 2.76], "Si187": [-2.48, 1.98, 2.12], "Si183": [2.42, 1.25, 2.7], "Si188": [-2.22, -0.8, 3.1]}}, "change of HSE06's formation energy in a cell of twice the area, eV": 0.0, "higher_forms_without_the_electronic_search": {"r²SCAN": [{"eV_higher": 0.51, "net_spin_moment_mu_B": 0, "new_bonds_angstrom": {"Si199–N267": 1.83, "Si203–N267": 1.77, "O221–N267": 1.56}, "broken_bonds_angstrom": {"Ga136–O153": 2.85}}, {"eV_higher": 0.66, "net_spin_moment_mu_B": 0, "new_bonds_angstrom": {"O158–Si183": 1.74, "Si199–N267": 1.68, "Si203–N267": 1.72, "O210–N267": 1.65}, "broken_bonds_angstrom": {"Si183–O210": 3.04}}, {"eV_higher": 0.88, "net_spin_moment_mu_B": 0, "new_bonds_angstrom": {"Si179–O246": 2.03, "Si199–N267": 1.69, "Si203–N267": 1.78, "O210–N267": 1.72}}]}}, {"charge": "0", "formation_energy_eV": {"HSE06": 5.21, "HISS": 5.32, "r²SCAN": 5.14}, "in_HSE06": {"net_spin_moment_mu_B": 1, "atoms": [{"atom": "N267", "bonds_angstrom": {"Si199": 1.718, "Si203": 1.725}, "bond_angles_degrees": [145.1], "iao_charge": -0.8}], "new_bonds_angstrom": {"Si199–N267": 1.72, "Si203–N267": 1.72}, "largest_move_of_a_host_atom_angstrom": {"within 5 Å": 0.14, "beyond": 0.06}, "hirshfeld_spins": {"N267": 0.77}, "hyperfine_couplings_MHz": [{"atom": "N267", "isotope": "N-14", "isotropic": 27.0, "principal_values": [-13.7, -12.9, 107.5]}, {"atom": "Si199", "isotope": "Si-29", "isotropic": 39.7, "principal_values": [37.3, 40.5, 41.3]}, {"atom": "Si203", "isotope": "Si-29", "isotropic": 36.5, "principal_values": [34.6, 37.1, 37.9]}, {"atom": "O223", "isotope": "O-17", "isotropic": -10.2, "principal_values": [-19.3, -5.8, -5.5]}], "localised_orbitals": [{"eV": -0.3, "spin": "up", "filling": 1.0, "share_on_the_near_atoms": 0.94, "largest_shares": {"N267": 0.62}}, {"eV": 0.13, "spin": "down", "filling": 1.0, "share_on_the_near_atoms": 0.97, "largest_shares": {"N267": 0.69}}, {"eV": 3.11, "spin": "down", "filling": 0.0, "share_on_the_near_atoms": 0.98, "largest_shares": {"N267": 0.74}}], "included_correction_for_periodic_images_eV": 0.0, "near_atoms_angstrom": {"N267": [0.0, 0.0, 0.0], "Si199": [0.51, -0.88, 1.38], "Si203": [-0.04, 1.55, -0.75], "O223": [1.05, 1.54, -1.92], "O210": [1.81, -0.15, 2.0], "O237": [-0.74, -1.02, 2.43], "O235": [-1.5, 1.82, -1.44], "O258": [0.98, -2.39, 1.04], "O224": [0.34, 2.77, 0.27], "O221": [-2.5, 1.1, 0.75], "O239": [-2.85, -1.68, -0.36], "Si207": [-2.94, 1.54, -0.76], "Si193": [0.26, 3.21, 1.83], "O212": [1.19, 2.27, 2.76], "Si183": [2.39, 1.2, 2.68], "Si187": [-2.51, 1.97, 2.13], "Si188": [-2.21, -0.78, 3.07]}}, "change of HSE06's formation energy in a cell of twice the area, eV": 0.0}, {"charge": "−1", "formation_energy_eV": {"HSE06": 7.89, "HISS": 8.52, "r²SCAN": 7.27}, "in_HSE06": {"net_spin_moment_mu_B": 0, "atoms": [{"atom": "N267", "bonds_angstrom": {"Si199": 1.613, "Si203": 1.619}, "bond_angles_degrees": [152.1], "iao_charge": -1.24}], "new_bonds_angstrom": {"Si199–N267": 1.61, "Si203–N267": 1.62}, "largest_move_of_a_host_atom_angstrom": {"within 5 Å": 0.23, "beyond": 0.13}, "localised_orbitals": [{"eV": 2.27, "spin": "both", "filling": 1.0, "share_on_the_near_atoms": 0.98, "largest_shares": {"N267": 0.72}}, {"eV": 2.42, "spin": "both", "filling": 1.0, "share_on_the_near_atoms": 0.99, "largest_shares": {"N267": 0.73}}], "included_correction_for_periodic_images_eV": 0.23, "near_atoms_angstrom": {"N267": [0.1, 0.05, 0.09], "Si203": [0.02, 1.46, -0.7], "Si199": [0.53, -0.85, 1.36], "O235": [-1.48, 1.82, -1.35], "O223": [0.97, 1.62, -2.01], "O258": [0.99, -2.41, 1.07], "O237": [-0.67, -1.09, 2.51], "O224": [0.44, 2.8, 0.22], "O210": [1.85, -0.25, 2.17], "O221": [-2.67, 1.02, 0.79], "O239": [-2.85, -1.7, -0.37], "Si207": [-2.93, 1.51, -0.73], "Si193": [0.29, 3.16, 1.77], "O212": [1.2, 2.25, 2.75], "Si183": [2.39, 1.16, 2.7], "Si187": [-2.5, 1.93, 2.11], "Si188": [-2.14, -0.81, 3.06]}}, "change of HSE06's formation energy in a cell of twice the area, eV": -0.01}], "to_add_to_HSE06's_formation_energies_eV": {"with N from GaN that is in equilibrium with the element Ga": 1.12, "with O from amorphous SiO₂ that is in equilibrium with the element Si": -4.29}, "charges_tried_and_not_held": {"HSE06": {"+5": "a hole lay in the stack's own filled states, wholly or in part", "+3": "a hole lay in the stack's own filled states, wholly or in part"}, "r²SCAN": {"+5": "a hole lay in the stack's own filled states, wholly or in part", "+4": "a hole lay in the stack's own filled states, wholly or in part", "+3": "a hole lay in the stack's own filled states, wholly or in part"}}, "agreement_of_the_functionals": {"formation_energies_of_one_sign": "4 of 4"}, "run_times": ["r²SCAN relaxation in our DFT code, 5 runs (266 atoms): 59 to 698 s each on 16 vCPUs (AMD EPYC, Intel Xeon).", "search of the defect's forms with the learned potential PET-MAD, 2 runs (266 atoms): 201 to 304 s each on 16 vCPUs (AMD EPYC).", "r²SCAN single point with a search for lower states in our DFT code (266 atoms): 203 s on 16 vCPUs (AMD EPYC).", "r²SCAN rough single points on the proposed forms in our DFT code, 2 runs (266 atoms): 47 to 222 s each on 16 vCPUs (AMD EPYC 9755).", "r²SCAN relaxation in our DFT code, 28 runs (266 atoms): 12 to 36 s each on one H100.", "relaxations with a learned potential, and not DFT, 6 runs (266 atoms): 4 to 15 s each on one shared H100.", "r²SCAN single point with a search for lower states in our DFT code, 5 runs (266 atoms): 13 to 39 s each on one H100.", "HSE06 relaxation in our DFT code (266 atoms): 371 s on 16 vCPUs (AMD EPYC).", "HSE06 single point with a search for lower states in our DFT code (266 atoms): 41 s on one H200.", "HSE06 relaxation in our DFT code, 13 runs (266 to 532 atoms): 16 to 159 s each on one H100.", "HSE06 single point with a search for lower states in our DFT code, 9 runs (266 atoms): 43 to 173 s each on one H100.", "HISS single point with a search for lower states in our DFT code, 4 runs (266 atoms): 59 to 127 s each on one H100.", "HISS single point with a search for lower states in our DFT code (266 atoms): 93 s on one H200.", "TASK single point with a search for lower states in our DFT code, 4 runs (266 atoms): 14 to 54 s each on one H100.", "TASK single point with a search for lower states in our DFT code (266 atoms): 142 s on 16 vCPUs (AMD EPYC).", "HSE06 relaxation in our DFT code (532 atoms): 36 s on one H200."]}